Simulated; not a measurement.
{"formula": "SrB6", "space_group": "Pm-3m", "property": "relaxed structure and ground state", "method": {"name": "rVV10", "program": "VASP 6.6.1", "in_general": "The crystal is relaxed with density functional theory in VASP, a plane-wave PAW code, using rVV10, a nonlocal van der Waals functional, with spin. DFT starts from a learned potential's guess (PET-MAD or PET-OMat) where that lies near the starting structure, and from the starting structure too where the guess goes far. A few collinear magnetic orders are tried wherever a moment survives, and the relaxation keeps the starting symmetry unless such an order lowers it. All this is at 0 K, for perfectly ordered crystals, without zero-point energy, spin–orbit coupling or a Hubbard U. VASP gives the energies, forces and stresses, and our own optimiser moves the atoms and the cell, with the stress corrected for the finite cutoff."}, "values": {"volume_Å3_per_atom": 10.55, "density_g_per_cm3": 3.43, "formation_energy_eV_per_atom": -0.48, "band_gap_eV": 0.0, "magnetic_order": "none"}, "structure": {"cell": {"a": 4.195}, "sites": [["Sr", "1a", 0, 0, 0], ["B", "6f", 0.203, 0.5, 0.5]], "relaxed_in": "rVV10", "starting_structure": "a measured one from the Crystallography Open Database", "before_relaxation": {"space_group": "Pm-3m", "cell": {"a": 4.19}, "sites": [["Sr", "1a", 0, 0, 0], ["B", "6f", 0.207, 0.5, 0.5]]}}, "measured": ["Measured at an unlisted temperature: a = 4.190 Å (Wyckoff, The Structure of Crystals, supplement to the second edition, 1935; COD 5910016). Cells that old were often given in kX units, and so may be 0.2% too short. The relaxed volume is 0.4% larger. In the measured cell, the relaxed fractional coordinates put every atom within 0.02 Å of its measured place."], "notes_on_the_results": {"notes": ["Relaxed SrB₆: space group Pm-3m, 7 atoms in the primitive cell, 10.55 Å³ per atom, 3.43 g/cm³", "Neighbours: Sr has 24 B at 3.09 Å. B has 5 B (1 at 1.70 and 4 at 1.76 Å) and 4 Sr at 3.09 Å.", "Formation energy: −0.480 eV per atom, from fcc Sr (space group Fm-3m) and α-rhombohedral B (space group R-3m).", "Magnetism: no moments survive from a start with parallel spins.", "Band gap (rVV10): none, or under 0.05 eV, as the valence and conduction bands touch or nearly do. The density of states at the Fermi level, averaged over about 0.1 eV, is under 0.02 per eV per atom."]}, "run_times": {"this_calculation": ["The learned potential PET-MAD, first guess at the structure, which DFT may not use (7 atoms): 11 s on 4 vCPUs (Intel Xeon).", "VASP, rVV10 single point, 2 runs (7 atoms): 13 s (54 k-points, spin-polarised, light settings) and 20 s (686 k-points) on 16 vCPUs.", "The learned potential PET-OMat, finite-difference Hessian to precondition DFT's relaxation, 2 runs (7 atoms): 10 to 11 s each on 4 vCPUs.", "VASP, rVV10 relaxation, 2 runs (7 atoms, 3 steps): 27 s (256 k-points) and 28 s (128 k-points) on 16 vCPUs.", "VASP, rVV10 single point with band energies (7 atoms, 686 k-points, bands at 316 k-points): 39 s on 16 vCPUs (AMD EPYC).", "Together these used 36 vCPU-minutes."]}}